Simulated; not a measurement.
{"formula": "Y2NiPtSi4", "space_group": "Amm2", "property": "plasma frequency and Fermi velocity", "method": {"name": "r²SCAN", "program": "The DFT code and BoltzTraP2 26.3.1", "known_error": "In our tests on 28 metals, its plasma frequencies missed the measured ones by 13% in the median and were mostly too high, most of all in the magnets Fe and FeSn, at 1.7 and 2.6 times the measured."}, "notes": ["BoltzTraP2 interpolated the bands from 292 irreducible k-points. The sums over the Fermi surface are at 300 K, without spin–orbit coupling. The plasma frequency is Drude's, unscreened. All electrons are taken to have one mean free path λ, which isn't calculated. Correlations that make electrons heavier are left out."], "structure": {"cell": {"a": 4.044, "b": 4.04, "c": 16.731}, "sites": [["Y", "2a", 0, 0, 0], ["Y", "2b", 0.5, 0, 0.2057], ["Ni", "2a", 0, 0, 0.7764], ["Pt", "2b", 0.5, 0, 0.4244], ["Si", "2a", 0, 0, 0.3441], ["Si", "2a", 0, 0, 0.6413], ["Si", "2b", 0.5, 0, 0.5663], ["Si", "2b", 0.5, 0, 0.8436]], "relaxed_in": "r²SCAN", "starting_structure": "a calculated one from the Open Quantum Materials Database"}, "values": {"plasma_frequency_eV": 4.54, "rms_fermi_velocity_1e5_m_per_s": 6.27, "resistivity_times_mean_free_path_1e-16_ohm_m2": 16.2, "lowest_plasma_frequency_eV": 3.55, "highest_plasma_frequency_eV": 5.13, "resistivity_times_mean_free_path_along_best_axis_1e-16_ohm_m2": 12.5, "resistivity_times_mean_free_path_along_worst_axis_1e-16_ohm_m2": 24.2}, "ground_state": {"method": "r²SCAN", "program": "dft", "energy_above_hull_meV_per_atom": 11, "magnetic_order": "none"}, "notes_on_the_results": {"notes": ["The plasma frequency is 5.13 eV along b, 4.77 along a and 3.55 along c, with a root mean square of 4.54. On their own k-mesh, these sums have 0.34 states per eV and atom at the Fermi level.", "The resistivity times λ is 12.5 × 10⁻¹⁶ Ω m² along b, 15.5 along a and 24.2 along c, with a harmonic mean of 16.2."]}, "run_times": {"this_property": ["r²SCAN single point with band energies (8 atoms, 320 k-points, bands at 112 k-points): 26 s on 4 vCPUs (AMD EPYC).", "r²SCAN single point with band energies, 2 runs (8 atoms, 320 k-points): 12 s (bands at 292 k-points) and 18 s (bands at 320 k-points) on 16 vCPUs (AMD EPYC).", "BoltzTraP2, band interpolation and Boltzmann transport, 2 runs (8 atoms, 5 bands): 9 s (112 irreducible k-points) and 10 s (292 irreducible k-points) on 4 vCPUs (AMD EPYC).", "Together these used 11 vCPU-minutes."]}}